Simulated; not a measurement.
{"formula": "C4H14Br4N2Sn", "space_group": "P2_1/c", "property": "orbital make-up of the electronic states", "method": {"name": "r²SCAN+rVV10, with Löwdin's projections of the states", "program": "our DFT code", "known_error": "In our tests on 61 crystals, our DFT code and VASP agreed within 0.05 eV on a centre and 1 point on a share nine times in ten, but another choice of orbitals often changes a share by 10 to 60% of itself, and typically moves a centre by 0.1 eV, or by 0.3 for an early metal's d and 0.7 for a metal's p."}, "notes": ["Our DFT code projects the states on free atoms' orbitals, made orthogonal by Löwdin's method, and our own script averages over energy, so counts and shares are approximate.", "A shell's centre is the mean energy of the middle 80% of its filled states, over all its element's atoms, and its marks are the means around their 10% and 90% points. Its count includes its share of the bonds, so a formally empty shell has one too.", "Energies are from the valence-band top, and states are counted down to −12 eV, or −17 for Sn 5s. A shell may have gaps between its marks, so its centre is a mean and needn't be a level. Weight in a distant band can pull a mark far out, and the centre too.", "The shares of the highest filled and the lowest empty state are means over any states that are degenerate with them. Those within 0.3 eV can differ, since a flatter band nearby can outweigh that state.", "The rest of the states lies in shells that aren't named, such as most elements' outer s, or in no orbital, as between the atoms.", "These states are calculated without spin–orbit coupling, which would split Br 4p and Sn 5p.", "The remaining notes are on the crystal's structure and ground state.", "In a crystal of molecules, the gap in r²SCAN+rVV10 was typically 35 to 45% narrower than by G₀W₀ in our tests."], "caution": "Some of these results are doubtful; see the notes after them.", "values": {"filled_shells": {"N 2p": {"electrons_per_atom": 3.5, "centre_eV": -5.3, "lower_mark_eV": -8.9, "upper_mark_eV": -1.4}, "H 1s": {"electrons_per_atom": 0.7, "centre_eV": -5.0, "lower_mark_eV": -10.2, "upper_mark_eV": -2.6}, "Sn 5s": {"electrons_per_atom": 1.1, "centre_eV": -7.06, "lower_mark_eV": -13.4, "upper_mark_eV": -4.7}, "Sn 5p": {"electrons_per_atom": 1.3, "centre_eV": -2.95, "lower_mark_eV": -5.9, "upper_mark_eV": -2.1}, "C 2p": {"electrons_per_atom": 3.2, "centre_eV": -4.62, "lower_mark_eV": -7.1, "upper_mark_eV": -2.9}, "Br 4p": {"electrons_per_atom": 5.4, "centre_eV": -1.05, "lower_mark_eV": -3.0, "upper_mark_eV": -0.3}}, "shares_within_0.3_eV_of_the_valence_band_top_percent": {"Br 4p": 98, "N 2p": 1}, "shares_within_0.3_eV_of_the_conduction_band_bottom_percent": {"Sn 5s": 40, "Br 4p": 35, "N 2p": 12, "H 1s": 3, "C 2p": 1, "the rest": 8}, "shares_of_the_highest_filled_state_percent": {"Br 4p": 99}, "shares_of_the_lowest_empty_state_percent": {"Sn 5s": 40, "Br 4p": 35, "N 2p": 11, "H 1s": 5, "C 2p": 1, "the rest": 9}}, "structure": {"cell": {"a": 6.492, "b": 11.888, "c": 8.13, "beta": 95.46}, "sites": [["N", "4e", 0.2581, 0.078, 0.1687], ["H", "4e", 0.1204, 0.1115, 0.3878], ["H", "4e", 0.1809, 0.2497, 0.1702], ["H", "4e", 0.2163, 0.528, 0.8713], ["H", "4e", 0.3187, 0.2062, 0.0015], ["H", "4e", 0.3921, 0.0858, 0.4142], ["H", "4e", 0.3799, 0.0305, 0.1367], ["H", "4e", 0.4515, 0.22, 0.2022], ["Sn", "2a", 0, 0, 0], ["C", "4e", 0.2453, 0.0604, 0.3474], ["C", "4e", 0.305, 0.1966, 0.1332], ["Br", "4e", 0.1652, 0.6914, 0.5926], ["Br", "4e", 0.2518, 0.0124, 0.7686]], "relaxed_in": "r²SCAN+rVV10", "starting_structure": "a measured one from the Crystallography Open Database"}, "ground_state": {"method": "r²SCAN+rVV10", "program": "our DFT code", "energy_above_hull_meV_per_atom": 106, "magnetic_order": "none"}, "notes_on_the_results": {"notes": ["What a shell has below the lowest energy that is counted, as in the 2s bands of N, O and F, is left out, so its count can be short. That limit may run through a band here, so the marks and centres of H 1s may depend on it."]}, "run_times": {"this_property": ["Our DFT code, r²SCAN+rVV10 single point with density of states (50 atoms, 36 k-points, 315-point k-mesh for the density of states): 71 s on 16 vCPUs (AMD EPYC)."]}}